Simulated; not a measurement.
{"formula": "BiZnF6", "space_group": "R-3", "property": "relaxed structure and formation energy", "method": {"name": "r²SCAN", "program": "dft", "known_error": "On oxides and halides in our tests, it missed measured formation enthalpies by 0.07 eV per atom and volumes by 1% on average. Its competing phases and elements may have used any of our builds. Put on one zero, their energies agreed within 0.13 meV per atom in nine of ten, but about one magnetic run in fifty ended in another state."}, "notes": ["The values with spin–orbit coupling rest on a further run, with no atom moved. All the others leave it out. In our tests on four compounds of Pb, formation energies lay 0.12 eV per atom below measured enthalpies on average without the coupling, and 0.03 below with it.", "The hull is built from a list of measured and predicted phases of these elements, in the same method. Most of those were relaxed by a learned potential and then loosely by DFT, which in a few left the potential's cell as it was.", "Without spin–orbit coupling, which lowers free atoms of Tl, Pb, Bi and Po, the cohesive energy is too high.", "The states at the Fermi level are averaged over about 0.1 eV.", "The formation energy is relative to rhombohedral Bi, hcp Zn and F₂ molecules."], "caution": "Some of these results are doubtful; see the notes after them.", "structure": {"cell": {"a": 5.444, "c": 14.412}, "sites": [["Bi", "3a", 0, 0, 0], ["Zn", "3b", 0, 0, 0.5], ["F", "18f", 0.0145, 0.3961, 0.2469]], "relaxed_in": "r²SCAN", "before_relaxation": {"source": "a calculated one from the Materials Project", "space_group": "R-3", "cell": {"a": 5.539, "c": 14.337}, "sites": [["Bi", "3a", 0, 0, 0], ["Zn", "3b", 0, 0, 0.5], ["F", "18f", 0.0142, 0.4091, 0.2465]]}}, "values": {"formation_energy_eV_per_atom": -2.316, "energy_above_hull_meV_per_atom": 53, "cohesive_energy_eV_per_atom": 3.44, "band_gap_eV": 0.0, "states_at_fermi_level_per_eV_per_atom": 0.27, "unenhanced_sommerfeld_coefficient_mJ_per_K2_per_mol_of_atoms": 0.64, "density_g_per_cm3": 5.23, "volume_Å3_per_atom": 15.41, "magnetic_order": "none", "formation_energy_with_spin_orbit_eV_per_atom": -2.243, "band_gap_with_spin_orbit_eV": 0.0, "states_at_fermi_level_with_spin_orbit_per_eV_per_atom": 0.27, "dimensions_of_bonding": 3, "is_polar": false, "nearest_neighbours_Å": {"Zn–F": 1.99, "Bi–F": 2.15}, "neighbours": {"Bi": "6 F at 2.15 Å [BiF₆ octahedron]", "Zn": "6 F at 1.99 Å [ZnF₆ octahedron]", "F": "1 Zn at 1.99 Å and 1 Bi at 2.15 Å (Zn–F–Bi 146°)"}, "shortest_distances_of_other_pairs_Å": {"Bi–Zn": 3.96}, "lowest_mixture_of_other_formulas": [{"formula": "Bi2ZnF12", "space_group": "P-1", "share_of_atoms": 0.469, "formation_energy_eV_per_atom": -2.105, "structure_is_by_analogy": true}, {"formula": "ZnF2", "space_group": "P4_2/mnm", "share_of_atoms": 0.281, "formation_energy_eV_per_atom": -2.591, "structure_is_from": "the Materials Project"}, {"formula": "BiF3", "space_group": "Pnma", "share_of_atoms": 0.25, "formation_energy_eV_per_atom": -2.612, "structure_is_from": "the Materials Project"}], "energy_above_that_mixture_meV_per_atom": 53}, "notes_on_the_results": {"notes": ["DFT reaches this structure both by itself and after a learned potential has taken the relaxation's first steps. No distortion of lower symmetry was looked for, except any that an order of spins or orbitals brings, so the crystal may be unstable against one.", "Through its 6 F, Bi shares corners with 6 Zn. Through its 6 F, Zn shares corners with 6 Bi.", "Another structure of this formula, one from the Materials Project in space group R-3 too, lies 1 meV per atom above the crystal, which counts as a tie, and its volume is about 5% larger.", "No lower state came from starting with parallel spins. The first, coarse run had moments, which died in the relaxation.", "By the formula's charges, its Bi has a partly filled s shell, so in the real crystal those ions may split into two valences and open a gap. In our tests BaBiO₃, SrBiO₃ and BiO₂ were metals with one Bi site, but had gaps in lower forms with two."]}, "run_times": {"relaxation_and_ground_state": ["r²SCAN single point, 5 runs (8 atoms): from 6 s (162 k-points, spin-polarised, light settings) to 14 s (9×9×9 k-mesh) on 4 vCPUs, summing to 44 s.", "r²SCAN single point (8 atoms, 162 k-points, spin-polarised, light settings): 2 s on one H100 GPU.", "r²SCAN relaxation, 3 runs (8 atoms): from 5 s (5×5×5 k-mesh, 3 steps) to 61 s (7×7×7 k-mesh, spin-polarised, 8 steps) on 4 vCPUs (Intel Xeon 6975P-C), summing to 1.8 min.", "r²SCAN single point with band energies (8 atoms, 7×7×7 k-mesh, bands at 294 k-points): 7 s on 16 vCPUs (AMD EPYC).", "r²SCAN single point with density of states (8 atoms, 196 k-points, 1,568-point k-mesh for the density of states): 18 s on 4 vCPUs (Intel Xeon 6975P-C).", "r²SCAN+SOC single point with density of states (8 atoms, 196 k-points, 1,568-point k-mesh for the density of states): 68 s on 4 vCPUs (Intel Xeon Platinum 8488C).", "Together these used 18 vCPU-minutes and 2 s of an H100."]}}